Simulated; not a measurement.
{"material": "C2/c Ta₆S(10-1) on P6/mmm AlB₂(0001)", "family": "joints between two conductors", "design": {"substrate": "AlB2", "film": "Ta6S", "fit": 1}, "method": "One abrupt interface between two stoichiometric slabs in vacuum, at 0 K, with the film strained to the substrate. Indices are on the axes of each space group's standard setting. Each crystal was relaxed beforehand in r²SCAN+rVV10 in VASP. The learned potential PET-MAD ranked its faces and endings, and with D3 chose the arrangement, and but for magnetic metals and some other magnets set the film's thinning and inner displacements and each slab's far face, which DFT holds as they are. r²SCAN+rVV10 in our DFT code (PAW, 480 eV, dipole correction) relaxed up to 6 Å on each side of the interface, and the same atoms of each slab alone, for up to three pairs of endings. The values are those of the pair with the highest work of separation less the cost of its two cuts, which is the potential's less what the bare slabs gain in DFT.", "check_against_measurements": {"summary": "The works were compared with published values for 30 pairs. The 6 pairs of solid elements, whose values rest on estimated surface energies, were 0.27 J/m² off (root mean square), but the 24 of a metal on a carbide, nitride or boride, mostly measured as liquid drops and then raised by 28% (the median by which the solid metals' calculated surface energies exceed their liquids' measured surface tensions), were 1.3 J/m² too high on average, and their differences hardly beat predicting none (1.15 against 1.26 J/m²). The work functions of 41 faces, nearly all of elements, were 0.31 eV off, and 0.11 eV too low on average. Works between other compounds, and the distance, are unchecked. About a fifth of the library was added after this comparison: most of its magnets, ordered alloys and semimetals, every crystal of over 24 atoms, and those with Pr, Nd or a noble gas.", "properties": {"work of separation": {"bar": "missed, with an error in a change of 1.18 J/m², against a bar of 0.45 and 1.44 for predicting no change", "least_change_taken_as_resolved": "1.45 J/m²"}, "contact potential": {"bar": "missed, with an error in a change of 0.41 eV, against a bar of 0.30 and 0.82 for predicting no change", "least_change_taken_as_resolved": "0.45 eV"}}}, "warnings": ["Only those faces of Ta₆S that have small cells were tried, so it may have one of lower energy.", "Nothing tests how far the two crystals would react in time, or whether this interface could be grown. Other faces, endings or oxygen contents can give very different values."], "substrate": {"formula": "AlB2", "space_group": "P6/mmm", "lattice_lengths_A": [2.988, 2.988, 3.265], "face": "(0001)", "cells_in_the_ending": 1, "outer_planes_before_relaxing": "B₂, Al at 1.6 Å", "on_the_relaxed_bare_face": "each element's outermost atom lies at a depth of 0.0 Å for B and 1.5 Å for Al", "bare_work_function_eV": 6.08}, "film": {"formula": "Ta6S", "space_group": "C2/c", "lattice_lengths_A": [14.161, 5.256, 14.791], "face": "(10-1)", "cells_in_the_ending": 1, "outer_planes_before_relaxing": "Ta₂, Ta₂ at 0.3 Å, Ta₂S₂ at 0.8 Å, Ta₂ at 1.2 Å", "on_the_relaxed_bare_face": "each element's outermost atom lies at a depth of 0.0 Å for Ta and 0.3 Å for S", "note": "The lattice lengths are the unstrained crystal's, and the bare levels the strained film's.", "bare_work_function_eV": 3.88}, "fit": "1 cell of Ta₆S(10-1) on 10 of AlB₂(0001), with [010] along [1-100], in 77.3 Å² and 176 atoms; the film is strained by +0.2% and −1.5% in the plane and +0.9% along its normal", "values": {"work_of_separation_J_per_m2": 4.53, "shortest_distance_across_A": 2.33, "contact_potential_eV": -2.21}, "standard_errors": {}, "definitions": {"work_of_separation_J_per_m2": "The energy to part the interface into two relaxed slabs, with the film still strained.", "shortest_distance_across_A": "The shortest distance between an atom of the substrate and one of the film.", "contact_potential_eV": "The film's work function less the substrate's, on the bare faces that join."}, "search": ["the learned potential PET-MAD, with D3's dispersion, relaxed 32 placings of 2 pairs of endings, and has a work of separation of 4.82 J/m² for this one", "AlB₂ ends, before relaxing and in one cell of its face, in B₂, Al at 1.6 Å", "Ta₆S ends, before relaxing and in one cell of its face, in Ta₂, Ta₂ at 0.3 Å, Ta₂S₂ at 0.8 Å, Ta₂ at 1.2 Å"], "other_endings": ["in the same DFT with AlB₂ ending in Al, B₂ at 1.6 Å, which ranks 1.17 J/m² behind: contact potential −0.72 eV and work of separation 3.36 J/m², with a bare work function of 4.60 eV for AlB₂ and S–Al nearest across (its joined cell's furthest atom, of Al, moved 1.81 Å; less sure, for a rearranged joined cell and the start of a reaction or of mixing)"], "bonding": "shortest distance across 2.33 Å (Ta–B, the film's atom first); contacts within 1.17 times their covalent radii and 0.7 Å of both atoms' shortest: Ta–B 46.5 per nm² at 2.33–2.68 Å", "structure": {"cell_A": [[0.0, 5.176, 0.0], [-14.942, 0.0, 0.0], [0.0, 0.0, 38.4]], "symbols": "Al B B Al B B Al B B Al B B Al B B Al B B Al B B Al B B Al B B Al B B Al B B Al B B Al B B Al B B Al B B Al B B Al B B Al B B Al B B Al B B Al B B Al B B Al B B Al B B Al B B Al B B Al B B Al B B Al B B Al B B Al B B Al B B Al B B Al B B Al B B Al B B Al B B Al B B Al B B Al B B Ta Ta Ta Ta S S Ta Ta Ta Ta Ta Ta Ta Ta Ta Ta Ta Ta Ta Ta Ta Ta S S Ta Ta Ta Ta Ta Ta Ta Ta S S Ta Ta Ta Ta Ta Ta Ta Ta Ta Ta Ta Ta Ta Ta Ta Ta S S Ta Ta Ta Ta", "substrate_atoms": 120, "positions_from_the_learned_potential_A": [[-11.95, 0.01, 7.13], [-11.95, 1.73, 8.91], [-10.45, 0.87, 8.91], [-11.95, 0.0, 10.5], [-11.95, 1.73, 12.13], [-10.46, 0.86, 12.13], [-11.95, 5.18, 13.76], [-11.95, 1.72, 15.38], [-10.46, 0.86, 15.36], [-11.95, 5.14, 17.07], [-11.96, 1.69, 18.52], [-10.45, 0.88, 18.48], [-13.44, 2.6, 7.13], [-13.44, 4.32, 8.91], [-11.95, 3.45, 8.91], [-13.45, 2.59, 10.5], [-13.45, 4.31, 12.13], [-11.95, 3.45, 12.13], [-13.45, 2.59, 13.76], [-13.44, 4.31, 15.39], [-11.95, 3.44, 15.4], [-13.43, 2.54, 17.01], [-13.43, 4.19, 18.61], [-11.94, 3.38, 18.67], [-8.96, 0.01, 7.13], [-8.96, 1.73, 8.91], [-7.46, 0.87, 8.91], [-8.97, 0.0, 10.5], [-8.96, 1.73, 12.13], [-7.47, 0.86, 12.13], [-8.96, -0.0, 13.76], [-8.96, 1.72, 15.35], [-7.46, 0.86, 15.37], [-8.98, 0.03, 16.96], [-8.97, 1.82, 18.52], [-7.47, 0.98, 18.53], [-10.45, 2.6, 7.13], [-10.45, 4.32, 8.91], [-8.96, 3.45, 8.91], [-10.46, 2.59, 10.5], [-10.46, 4.31, 12.13], [-8.96, 3.45, 12.13], [-10.46, 2.59, 13.76], [-10.45, 4.31, 15.38], [-8.96, 3.45, 15.38], [-10.48, 2.61, 17.05], [-10.47, 4.34, 18.6], [-8.97, 3.56, 18.59], [-5.97, 0.01, 7.13], [-5.97, 1.73, 8.91], [-4.48, 0.87, 8.91], [-5.98, 0.0, 10.5], [-5.98, 1.73, 12.13], [-4.48, 0.86, 12.13], [-5.98, 5.18, 13.76], [-5.97, 1.72, 15.37], [-4.47, 0.86, 15.38], [-5.96, 0.04, 17.0], [-5.96, 1.8, 18.6], [-4.49, 0.87, 18.52], [-7.47, 2.6, 7.13], [-7.47, 4.32, 8.91], [-5.97, 3.45, 8.91], [-7.47, 2.59, 10.5], [-7.47, 4.31, 12.13], [-5.98, 3.45, 12.13], [-7.47, 2.59, 13.76], [-7.46, 4.31, 15.36], [-5.97, 3.45, 15.38], [-7.46, 2.64, 16.96], [-7.47, 4.44, 18.54], [-5.96, 3.56, 18.61], [-2.98, 0.01, 7.13], [-2.98, 1.73, 8.91], [-1.49, 0.87, 8.91], [-2.99, 0.0, 10.5], [-2.99, 1.73, 12.13], [-1.49, 0.86, 12.13], [-2.99, 5.18, 13.76], [-2.98, 1.72, 15.36], [-1.49, 0.85, 15.35], [-3.01, 5.14, 17.04], [-2.98, 1.69, 18.48], [-1.5, 0.75, 18.53], [-4.48, 2.6, 7.13], [-4.48, 4.32, 8.91], [-2.98, 3.45, 8.91], [-4.48, 2.59, 10.5], [-4.48, 4.31, 12.13], [-2.99, 3.45, 12.13], [-4.48, 2.59, 13.76], [-4.48, 4.31, 15.39], [-2.98, 3.44, 15.38], [-4.48, 2.61, 17.06], [-4.47, 4.36, 18.67], [-3.0, 3.4, 18.6], [-14.94, 0.01, 7.13], [-14.94, 1.73, 8.91], [-13.44, 0.87, 8.91], [-0.0, 0.0, 10.5], [-0.0, 1.73, 12.13], [-13.45, 0.86, 12.13], [0.0, 0.0, 13.76], [-14.94, 1.72, 15.37], [-13.44, 0.85, 15.37], [-14.93, 5.11, 16.96], [-14.94, 1.59, 18.53], [-13.43, 0.77, 18.6], [-1.49, 2.6, 7.13], [-1.49, 4.32, 8.91], [-14.93, 3.45, 8.91], [-1.5, 2.59, 10.5], [-1.49, 4.31, 12.13], [-0.0, 3.45, 12.13], [-1.49, 2.59, 13.76], [-1.49, 4.31, 15.38], [-14.93, 3.44, 15.36], [-1.51, 2.54, 16.97], [-1.5, 4.19, 18.59], [-14.94, 3.31, 18.54], [-4.25, 4.26, 31.27], [-11.72, 3.49, 31.26], [-10.38, 0.84, 31.17], [-2.9, 1.75, 31.17], [-7.85, 0.45, 31.02], [-0.38, 2.12, 31.01], [-13.21, 0.86, 30.48], [-5.74, 1.72, 30.5], [-1.58, 4.31, 30.27], [-9.05, 3.44, 30.27], [-6.33, 4.23, 29.3], [-13.81, 3.52, 29.29], [-11.23, 2.13, 28.86], [-3.76, 0.45, 28.87], [-3.72, 3.03, 28.81], [-11.19, 4.72, 28.8], [-8.63, 0.88, 28.58], [-1.16, 1.7, 28.58], [-13.5, 0.82, 27.46], [-6.03, 1.76, 27.47], [-1.66, 4.41, 27.17], [-9.13, 3.33, 27.17], [-7.07, 4.68, 27.03], [-14.55, 3.06, 27.02], [-4.68, 4.4, 26.57], [-12.15, 3.35, 26.57], [-10.75, 0.89, 26.26], [-3.31, 1.7, 26.26], [-0.77, 1.69, 25.31], [-8.2, 0.87, 25.31], [-6.87, 3.28, 24.98], [-14.34, 4.47, 24.98], [-4.48, 3.07, 24.54], [-11.95, 4.7, 24.55], [-9.87, 3.22, 24.44], [-2.4, 4.52, 24.44], [-12.88, 1.97, 23.95], [-5.41, 0.6, 23.95], [-2.8, 1.93, 23.17], [-10.26, 0.64, 23.17], [-7.85, 4.44, 22.66], [-0.38, 3.31, 22.67], [-0.33, 0.74, 22.67], [-7.8, 1.83, 22.67], [-5.35, 3.17, 22.27], [-12.82, 4.57, 22.28], [-10.29, 3.06, 21.51], [-2.81, 4.7, 21.53], [-13.35, 2.36, 20.44], [-5.88, 0.21, 20.44], [-3.89, 1.7, 21.01], [-11.37, 0.87, 21.01], [-1.56, 2.32, 20.27], [-9.03, 0.25, 20.27], [-7.48, 2.79, 20.16], [-0.01, 4.96, 20.17]], "relaxed_positions_A": [[-11.95, 0.01, 7.13], [-11.95, 1.73, 8.91], [-10.45, 0.87, 8.91], [-11.95, 0.0, 10.5], [-11.95, 1.73, 12.13], [-10.46, 0.86, 12.13], [-11.95, 5.18, 13.76], [-11.95, 1.72, 15.38], [-10.46, 0.86, 15.36], [-11.97, 5.14, 17.1], [-11.97, 1.7, 18.56], [-10.46, 0.87, 18.5], [-13.44, 2.6, 7.13], [-13.44, 4.32, 8.91], [-11.95, 3.45, 8.91], [-13.45, 2.59, 10.5], [-13.45, 4.31, 12.13], [-11.95, 3.45, 12.13], [-13.45, 2.59, 13.76], [-13.45, 4.31, 15.39], [-11.95, 3.45, 15.39], [-13.44, 2.55, 17.05], [-13.42, 4.2, 18.69], [-11.93, 3.4, 18.68], [-8.96, 0.01, 7.13], [-8.96, 1.73, 8.91], [-7.46, 0.87, 8.91], [-8.97, 0.0, 10.5], [-8.96, 1.73, 12.13], [-7.47, 0.86, 12.13], [-8.96, 0.0, 13.76], [-8.96, 1.73, 15.36], [-7.47, 0.86, 15.38], [-8.97, 0.04, 17.0], [-8.99, 1.81, 18.56], [-7.48, 0.97, 18.61], [-10.45, 2.6, 7.13], [-10.45, 4.32, 8.91], [-8.96, 3.45, 8.91], [-10.46, 2.59, 10.5], [-10.46, 4.31, 12.13], [-8.96, 3.45, 12.13], [-10.46, 2.59, 13.76], [-10.45, 4.31, 15.37], [-8.96, 3.45, 15.38], [-10.48, 2.61, 17.07], [-10.47, 4.34, 18.59], [-8.98, 3.55, 18.6], [-5.97, 0.01, 7.13], [-5.97, 1.73, 8.91], [-4.48, 0.87, 8.91], [-5.98, 0.0, 10.5], [-5.98, 1.73, 12.13], [-4.48, 0.86, 12.13], [-5.98, 5.18, 13.76], [-5.98, 1.73, 15.38], [-4.48, 0.87, 15.38], [-5.97, 0.03, 17.05], [-5.96, 1.8, 18.64], [-4.5, 0.88, 18.56], [-7.47, 2.6, 7.13], [-7.47, 4.32, 8.91], [-5.97, 3.45, 8.91], [-7.47, 2.59, 10.5], [-7.47, 4.31, 12.13], [-5.98, 3.45, 12.13], [-7.47, 2.59, 13.76], [-7.47, 4.32, 15.36], [-5.98, 3.45, 15.39], [-7.46, 2.64, 17.04], [-7.47, 4.43, 18.6], [-5.95, 3.55, 18.68], [-2.98, 0.01, 7.13], [-2.98, 1.73, 8.91], [-1.49, 0.87, 8.91], [-2.99, 0.0, 10.5], [-2.99, 1.73, 12.13], [-1.49, 0.86, 12.13], [-2.99, 5.18, 13.76], [-2.99, 1.72, 15.36], [-1.49, 0.86, 15.36], [-3.01, 5.14, 17.07], [-2.99, 1.7, 18.5], [-1.52, 0.77, 18.56], [-4.48, 2.6, 7.13], [-4.48, 4.32, 8.91], [-2.98, 3.45, 8.91], [-4.48, 2.59, 10.5], [-4.48, 4.31, 12.13], [-2.99, 3.45, 12.13], [-4.48, 2.59, 13.76], [-4.48, 4.31, 15.39], [-2.98, 3.45, 15.37], [-4.5, 2.62, 17.1], [-4.46, 4.36, 18.68], [-3.0, 3.41, 18.59], [-14.94, 0.01, 7.13], [-14.94, 1.73, 8.91], [-13.44, 0.87, 8.91], [-0.0, 0.0, 10.5], [0.0, 1.73, 12.13], [-13.45, 0.86, 12.13], [0.0, 0.0, 13.76], [-14.94, 1.72, 15.38], [-13.45, 0.86, 15.38], [-14.94, 5.11, 17.04], [-14.95, 1.61, 18.61], [-13.43, 0.77, 18.65], [-1.49, 2.6, 7.13], [-1.49, 4.32, 8.91], [-14.93, 3.45, 8.91], [-1.5, 2.59, 10.5], [-1.49, 4.31, 12.13], [0.0, 3.45, 12.13], [-1.49, 2.59, 13.76], [-1.49, 4.31, 15.38], [-14.94, 3.44, 15.36], [-1.5, 2.54, 17.0], [-1.51, 4.21, 18.6], [-14.94, 3.33, 18.6], [-4.26, 4.26, 31.37], [-11.73, 3.49, 31.36], [-10.39, 0.84, 31.27], [-2.91, 1.75, 31.28], [-7.86, 0.45, 31.12], [-0.39, 2.12, 31.12], [-13.22, 0.87, 30.59], [-5.75, 1.72, 30.6], [-1.59, 4.32, 30.37], [-9.06, 3.45, 30.37], [-6.34, 4.23, 29.4], [-13.82, 3.52, 29.39], [-11.24, 2.13, 28.96], [-3.77, 0.45, 28.97], [-3.73, 3.03, 28.91], [-11.2, 4.72, 28.9], [-8.64, 0.88, 28.68], [-1.17, 1.7, 28.68], [-13.51, 0.82, 27.57], [-6.04, 1.76, 27.57], [-1.67, 4.41, 27.27], [-9.14, 3.34, 27.27], [-7.08, 4.68, 27.13], [-14.56, 3.06, 27.12], [-4.69, 4.4, 26.68], [-12.16, 3.35, 26.67], [-10.76, 0.89, 26.36], [-3.32, 1.7, 26.37], [-0.78, 1.69, 25.41], [-8.21, 0.88, 25.41], [-6.87, 3.27, 25.06], [-14.35, 4.47, 25.06], [-4.48, 3.06, 24.62], [-11.95, 4.71, 24.63], [-9.88, 3.24, 24.54], [-2.42, 4.51, 24.54], [-12.88, 1.96, 24.08], [-5.41, 0.61, 24.07], [-2.79, 1.93, 23.24], [-10.26, 0.64, 23.24], [-7.85, 4.42, 22.73], [-0.38, 3.33, 22.74], [-0.31, 0.75, 22.76], [-7.78, 1.82, 22.76], [-5.35, 3.17, 22.29], [-12.81, 4.58, 22.3], [-10.27, 3.04, 21.62], [-2.8, 4.71, 21.62], [-13.35, 2.32, 20.52], [-5.88, 0.26, 20.51], [-3.85, 1.69, 21.07], [-11.32, 0.88, 21.08], [-1.56, 2.34, 20.32], [-9.03, 0.24, 20.32], [-7.5, 2.77, 20.24], [-0.03, 4.98, 20.24]], "largest_force_eV_per_A": 0.036}, "run_times": ["structure search with the learned potential PET-MAD and D3 (176 atoms): 424 s on 16 vCPUs (AMD EPYC).", "r²SCAN+rVV10 relaxation of a slab in our DFT code, 5 runs (56 to 176 atoms): 106 to 590 s each on 16 vCPUs (Intel Xeon).", "r²SCAN+rVV10 single point of a slab in our DFT code, 5 runs (56 to 176 atoms): 44 to 237 s each on 16 vCPUs (Intel Xeon)."]}